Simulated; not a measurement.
{"formula": "Li3Sc3ZrS8", "space_group": "R-3m", "property": "spin–orbit splittings at the band edges", "method": {"name": "r²SCAN with spin–orbit coupling", "program": "dft", "known_error": "In our tests on 11 semiconductors with no atom heavier than tellurium, r²SCAN's split-off energies were typically 5% under the measured ones (in Carrier and Wei, arXiv:cond-mat/0403409), while its gaps are usually too narrow, and its spin splittings have had only one test against measurement (Sakano et al., arXiv:1205.3005)."}, "notes": ["The bands, and so the gap, were made self-consistent with spin–orbit coupling, with no atom moved.", "The crystal has an inversion, which with time reversal keeps every level twofold, so no band's spins are split.", "The remaining notes are on the crystal's structure and ground state.", "The gap in r²SCAN is typically 20 to 30% too narrow, by our tests."], "values": {"r²SCAN_gap_without_the_coupling_eV": 1.64, "r²SCAN_gap_with_the_coupling_eV": 1.6, "valence_top_at": "Γ", "conduction_bottom_at": "Γ", "valence_split_off_energy_eV": 0.1, "valence_spin_splitting_meV": 0, "valence_spin_splitting_coefficient_α_eV_Å": 0, "conduction_spin_splitting_meV": 0, "conduction_spin_splitting_coefficient_α_eV_Å": 0}, "structure": {"cell": {"a": 7.387, "c": 18.325}, "sites": [["Li", "9d", 0.5, 0, 0.5], ["Sc", "9e", 0.5, 0, 0], ["Zr", "3a", 0, 0, 0], ["S", "6c", 0, 0, 0.2537], ["S", "18h", 0.1656, 0.8344, 0.079]], "relaxed_in": "r²SCAN", "starting_structure": "a calculated one from the Alexandria database"}, "ground_state": {"method": "r²SCAN", "program": "dft", "energy_above_hull_meV_per_atom": 5, "magnetic_order": "none"}, "notes_on_the_results": {"notes": ["Without the coupling, the valence edge at Γ has three levels within 93 meV. With it, the second pair of levels there lies 44 meV lower than the first, and the third 156 meV lower. That fits one threefold level which the crystal field has split, with a split-off energy of 104 meV, though the levels' orbitals weren't examined.", "Without the coupling, the conduction edge at Γ has three levels within 57 meV. With it, the second pair of levels there lies 56 meV higher than the first, and the third 65 meV higher. The closest fit to one threefold level has a split-off energy of 16 meV. That doesn't count as a value, since unrelated levels can fit so small an energy by chance."]}, "run_times": {"this_property": ["r²SCAN+SOC single point with band energies (15 atoms, 3×3×3 k-mesh, with a search for the band edges over many further k-points): 10 s on 16 vCPUs (Intel Xeon)."]}}